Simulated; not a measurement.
{"formula": "KNi2S2", "space_group": "I4/mmm", "property": "electric field gradients and quadrupole couplings", "method": {"name": "r²SCAN", "program": "our DFT code", "known_error": "In our tests on 74 crystals, none a known magnet or with a U, 83 quadrupole couplings lay typically 10% from the measured ones, but small ones can be far off, and in four salts with nearly degenerate d orbitals Fe's Mössbauer splittings were mostly 1.6 to 3 times too large."}, "notes": ["The gradients are for atoms at rest. Vzz is the tensor's principal value of largest size. A coupling is the size of eQVzz/h, for the isotope's tabulated quadrupole moment Q (Stone, IAEA, INDC(NDS)-0833, 2021).", "The gradient at Ni is less sure than the known error says. In our repeats of gradients over 0.3 × 10²¹ V/m² that passed our other checks, our DFT code's and VASP's sizes differed by over a quarter at 17 of 48 sites of Ni and 12 of 44 of Ir, against 4% of all others.", "The gradients are those of the magnetic state, whose order, uneven filling of the orbitals or slight distortion can give a site a gradient or an asymmetry that the structure's symmetry forbids. Where it makes a site's atoms differ, the largest is given. An NQR line leaves out the hyperfine field of that order, which would split it.", "The remaining notes are on the crystal's structure and ground state.", "r²SCAN can give a metal moments that are too large, or that the real one lacks, and can choose the wrong order."], "caution": "Some of these results are doubtful; see the notes after them.", "structure": {"cell": {"a": 3.708, "c": 13.137}, "sites": [["K", "2a", 0, 0, 0], ["Ni", "4d", 0, 0.5, 0.25], ["S", "4e", 0, 0, 0.3513]], "relaxed_in": "r²SCAN", "starting_structure": "a measured one from the Crystallography Open Database"}, "values": {"sites": {"K": {"Vzz_1e21_V_per_m2": -1.04, "asymmetry": 0.0, "Vzz_axis": "along c", "isotope": "39K", "quadrupole_coupling_size_MHz": 1.52, "highest_NQR_line_MHz": 0.759}, "Ni": {"Vzz_1e21_V_per_m2": -2.81, "asymmetry": 0.0, "isotope": "61Ni", "quadrupole_coupling_size_MHz": 11.0, "highest_NQR_line_MHz": 5.5}, "S": {"Vzz_1e21_V_per_m2": -2.9, "asymmetry": 0.0, "isotope": "33S", "quadrupole_coupling_size_MHz": 4.87, "highest_NQR_line_MHz": 2.44}}}, "ground_state": {"method": "r²SCAN", "program": "our DFT code", "energy_above_hull_meV_per_atom": 41, "magnetic_order": "ferromagnetic", "kind_of_order_is_decided_in_this_method": false}, "notes_on_the_results": {"notes": ["At Ni and S, a coarser mesh of k-points may change the gradient by up to a quarter, or by 0.04 × 10²¹ V/m² where it is small.", "The remaining notes are on the crystal's structure and ground state.", "The magnetic order is undecided, since the lowest states are too close to rank with confidence."]}, "run_times": {"this_property": ["Our DFT code, r²SCAN single point with electric field gradients, 2 runs (5 atoms, spin-polarised): 30 s (2,304 k-points) and 34 s (4,608 k-points) on 16 vCPUs."]}}